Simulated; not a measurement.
{"conductor": "Ru (hcp)", "boundary": "(21-31) twin boundary", "disorientation_deg": 32, "series": ["The resistance of grain boundaries in Ru (hcp): twins by 180° about the boundary's normal", "The resistance of the (21-31) twin boundary in hcp conductors"], "method": "Landauer transmission at zero bias between two semi-infinite perfect crystals, from plane-wave PAW DFT in our DFT code, in r²SCAN, PBEsol and LAK (the meta-GGA of Lebeda, Aschebrock and Kümmel), all on one structure. The junction's potential comes from a slab of 108 atoms, with about 15 Å or more of each crystal, k-points that span 38 Å or more, a Gaussian smearing of 0.1 eV and no search for lower electronic states. The program then solved that slab again with Fermi–Dirac occupations at 300 K, on k-points that it chose for an error of 1% in the resistance (192 inequivalent ones in r²SCAN, where the table of runs counts the first run's). Each crystal's potential comes from a bulk run of its own. The plane waves fade out smoothly around 450 eV in r²SCAN, 360 eV in PBEsol and 570 eV in LAK. The conductance per area, G, is averaged over the electrons' energies at 300 K, with the atoms at rest, and is summed over 509 inequivalent k-points in r²SCAN, which the program refined. With G₁ and G₂ the perfect crystals' ballistic conductances, the specific resistance is 1/G − (1/G₁ + 1/G₂)/2, a formula that takes the arriving electrons' directions to be randomised. 1 fΩ m² is 10⁻¹⁵ Ω m².", "structure_found_by": "The clean boundary is flat, ordered and at 0 K. 1,665 trials on interatomic potentials, ranked by the learned potential PET-MAD, proposed its forms. r²SCAN relaxed the best in a periodic bicrystal, whose boundaries are about 12 Å apart, and this is the lowest that ended soundly, or the simplest that ties with it. It was then set between two perfect crystals at r²SCAN's lattice, which were held at the offset of that bicrystal's grains, and r²SCAN relaxed the 18 Å between them again, in a slab with about 7 Å or more of each.", "tests": "On 15 ordered grain boundaries in 11 conductors, 25 Å of each crystal in the slab changed the resistance by at most 0.5%. Relaxing a region about 10 Å thicker around each of those boundaries changed its resistance by at most 2%. As a second code, SIESTA with TBtrans repeated 200 of our smaller ordered boundaries in PBEsol, on the same structures and by the same formula. Of those, 95 had a guest, and 183 were drawn at random. It gave no result on 2 more. Our DFT code's whole resistance differed from SIESTA's by a median 1.3%, and by at most 20%.", "lab_check": "This method missed its lab check. As a share of what measured polycrystals show for each boundary crossed, which is itself uncertain by up to twofold, the median resistance of clean coincidence boundaries was about 90% in Al, 20% in Cu and 20% in Ni. Against less certain measurements it was about 50% in Au and 80% in Mo. Aluminium's coherent twin resisted 9 times as much as in its one measurement, in each of two programs. Earlier studies by this method missed too, as real boundaries in bulk metals resisted more than the calculated ones.", "results": {"r²SCAN": {"specific_resistance_fOhm_m2": 0.768, "conductance_per_fOhm_m2": 0.7003, "perfect_crystal's_ballistic_conductance_per_fOhm_m2": 1.52, "percent_of_channels_reflected": 53.8, "program's_estimate_of_the_k_sum's_error_in_the_conductance_percent": 0.8}, "PBEsol": {"specific_resistance_fOhm_m2": 0.767, "conductance_per_fOhm_m2": 0.6991, "perfect_crystal's_ballistic_conductance_per_fOhm_m2": 1.51, "percent_of_channels_reflected": 53.6, "program's_estimate_of_the_k_sum's_error_in_the_conductance_percent": 0.8}, "LAK": {"specific_resistance_fOhm_m2": 0.779, "conductance_per_fOhm_m2": 0.6955, "perfect_crystal's_ballistic_conductance_per_fOhm_m2": 1.52, "percent_of_channels_reflected": 54.2, "program's_estimate_of_the_k_sum's_error_in_the_conductance_percent": 0.8}}, "range_across_methods_as_percent_of_their_mean": 1.5, "resistivity_that_one_such_boundary_across_a_line_every_10_nm_would_add_uOhm_cm": {"r²SCAN": 7.68, "PBEsol": 7.67, "LAK": 7.79}, "copper_calculated_likewise": {"boundary": "Σ5 (210)[001] symmetric tilt boundary", "specific_resistance_fOhm_m2": {"r²SCAN": 0.142, "PBEsol": 0.14, "LAK": 0.146}, "this_boundary's_over_that": {"r²SCAN": 5.4, "PBEsol": 5.5, "LAK": 5.3}}, "the_boundary": {"about": "In r²SCAN, for the clean boundary in the periodic bicrystal. A bond joins atoms within 3.24 Å. An atom is disturbed if its neighbours lie, as a root mean square, over a tenth of the shortest bond from their places in either grain.", "lattice_constants_A": [2.704, 2.704, 4.262], "energy_J_m2": 1.965, "excess_volume_A3_per_A2": 0.3, "repeat's_area_A2": 31.1, "the_boundary's_plane_is": "no mirror or glide plane", "disturbed_atoms_per_nm2": 35.3, "net_bonds_missing_per_nm2": 22.5, "shortest_distances_A": {"bicrystal": {"Ru–Ru": 2.33}, "bulk": {"Ru–Ru": 2.64}}}, "its_electrons": {"method": "r²SCAN", "percent_reflected_at_0.15_eV_below_the_Fermi_level_at_it_and_0.15_eV_above": [53, 54, 54], "least_and_most_Bader_charge_e": {"between_the_crystals": {"Ru": [-0.04, 0.04]}, "in_the_lower_crystal": {"Ru": 0.0}}}, "structure": {"repeat_in_the_plane_A": [[5.0477, 0.0, 0.0], [-1.4262, 6.1701, 0.0]], "lower_crystal": {"fills_the_heights_below_A": 3.777, "vectors_A": [[5.0477, 0.0, 0.0], [-1.4262, 6.1701, 0.0], [1.4486, 2.1125, 0.8666]], "atoms_A": [["Ru", -0.53, 2.921, 6.016], ["Ru", -3.054, 2.624, 6.738]]}, "atoms_between_A": [["Ru", 1.269, 2.461, 4.138], ["Ru", 0.198, 4.867, 4.288], ["Ru", 2.722, 4.571, 5.012], ["Ru", 3.074, 0.804, 5.149], ["Ru", 0.549, 0.513, 5.868], ["Ru", -0.529, 2.923, 6.011], ["Ru", 1.998, 2.615, 6.725], ["Ru", 0.92, 5.035, 6.884], ["Ru", 3.445, 4.748, 7.629], ["Ru", 3.813, 0.974, 7.759], ["Ru", 1.281, 0.679, 8.482], ["Ru", 0.197, 3.097, 8.595], ["Ru", 2.747, 2.799, 9.284], ["Ru", 1.612, 5.179, 9.534], ["Ru", -0.921, 4.895, 10.264], ["Ru", 4.516, 1.109, 10.363], ["Ru", 2.009, 0.884, 11.029], ["Ru", 0.941, 3.215, 11.088], ["Ru", 3.394, 2.918, 11.858], ["Ru", 2.259, 5.447, 12.212], ["Ru", -0.433, 6.068, 13.002], ["Ru", 0.492, 3.618, 13.344], ["Ru", 4.156, 1.456, 14.021], ["Ru", 3.073, 3.867, 14.123], ["Ru", 1.592, 1.762, 14.835], ["Ru", 1.269, 5.554, 14.945], ["Ru", -1.263, 5.813, 15.693], ["Ru", -0.179, 3.421, 15.908], ["Ru", 2.349, 3.717, 16.593], ["Ru", 3.437, 1.309, 16.686], ["Ru", 0.913, 1.601, 17.425], ["Ru", 0.554, 5.367, 17.574], ["Ru", 3.078, 5.664, 18.297], ["Ru", 4.153, 3.245, 18.458], ["Ru", 1.627, 3.547, 19.183], ["Ru", 2.708, 1.139, 19.311], ["Ru", 0.184, 1.434, 20.04], ["Ru", -0.172, 5.197, 20.179], ["Ru", 2.354, 5.495, 20.901], ["Ru", 3.425, 3.086, 21.053]], "upper_crystal": {"fills_the_heights_above_A": 21.411, "vectors_A": [[-5.0477, 0.0, 0.0], [1.4262, -6.1701, 0.0], [-1.4486, -2.1125, 0.8666]], "atoms_A": [["Ru", 4.151, 3.25, 18.45], ["Ru", 6.675, 3.546, 19.172]]}}, "run_times": ["r²SCAN relaxation between two leads, in our DFT code (72 atoms): 11 s on one H200.", "r²SCAN transmission in our DFT code (108 atoms): 214 s on one H200.", "PBEsol transmission in our DFT code (108 atoms): 189 s on one H200.", "LAK transmission in our DFT code (108 atoms): 342 s on one H200."]}